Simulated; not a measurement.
{"formula": "LuNbO4", "space_group": "I4_1/a", "property": "large polarons", "method": {"name": "r²SCAN, by Fröhlich's model and Feynman's solution of it, from the band masses, the Born charges and the vibrations at Γ", "program": "dft", "known_error": "In our tests on six simple semiconductors and halides, the electrons' coupling lay within 20% of the value that follows from measurements in five (listed by Devreese, arXiv:cond-mat/0004497) and was half of it in CuCl (whose measured phonon we took from memory), and holes, edges of d or f bands and compounds of Pb, Bi or Po weren't tested."}, "notes": ["r²SCAN puts lutetium's filled 4f level too high, which may make the holes too heavy. In our tests on 66 wide-gap oxides of Lu, their conductivity mass in r²SCAN was typically 1.5 times that on HSE06's bands, and in 20 it was over twice that.", "Masses are in electron masses, at the polar phonons' energy from each band edge, and α is the Fröhlich coupling. The model leaves out short-range forces, which can trap a carrier whatever its α.", "Here k is in the reciprocal vectors of the cell that is given.", "The remaining notes are on the crystal's structure and ground state.", "In a wide-gap oxide of Ti, V, Nb, Ta, Mo or W, the gap in r²SCAN is typically 0 to 15% below the measured edge of absorption, by our tests."], "caution": "Some of these results are doubtful; see the notes after them.", "structure": {"origin_choice": 2, "cell": {"a": 5.134, "c": 10.816}, "sites": [["Lu", "4a", 0, 0.25, 0.125], ["Nb", "4b", 0, 0.25, 0.625], ["O", "16f", 0.1828, 0.0024, 0.2845]], "relaxed_in": "r²SCAN", "starting_structure": "a guess, made by putting other elements into another crystal's structure, and relaxing or resizing it with learned potentials"}, "values": {"electron_frohlich_coupling": null, "electron_polaron_binding_meV": null, "electron_polaron_mass_m_e": null, "hole_frohlich_coupling": 4.17, "hole_polaron_binding_meV": 282, "hole_polaron_mass_m_e": 8.6, "mean_longitudinal_polar_phonon_meV": 64}, "ground_state": {"method": "r²SCAN", "program": "dft", "energy_above_hull_meV_per_atom": 0, "magnetic_order": "none"}, "notes_on_the_results": {"notes": ["ε∞ is 4.59 and ε₀ is 20.4, and 1/ε∞ − 1/ε₀, as a mean over directions, is 0.168. The longitudinal polar modes that screen most lie between 30 and 102 meV. One mean stands for them only roughly.", "Electrons, at Γ: the conductivity mass is 2.8, and α uses ⟨√m⟩² = 2.6. Summed over the polar modes, α is 4.10, and with a mean phonon of 64 meV the length √(ħ/2mω) is 4.8 Å. The polaron is bound by 277 meV, and its mass is 7.8. So heavy a carrier, with so short a length, may really be a small polaron, which this model doesn't describe. None of these numbers for the electrons counts as a value, since in r²SCAN another valley at a point near k = (0.55, 0.43, 0.04), or a flat stretch of the band, lies within 0.05 eV of their edge, and the model leaves that out.", "Holes, at the zone-boundary point k = (0, 0, 1): the conductivity mass is 2.9, and α uses ⟨√m⟩² = 2.7, over 2 bands. Summed over the polar modes, α is 4.17, and with a mean phonon of 64 meV the length √(ħ/2mω) is 4.7 Å. The polaron is bound by 282 meV, and its mass is 8.6. The bands' mixing, which is left out, would make the polaron heavier. By direction and band, the masses run from about 1.4 to 8.1 or more, so one mass stands for them only roughly. So heavy a carrier, with so short a length, may really be a small polaron, which this model doesn't describe.", "Each band within 0.12 eV of an edge is calculated out to 0.4 Å⁻¹ from it, and interpolated smoothly between the calculated directions. The conductivity mass is from the carriers' mean squared speed in those bands, by Boltzmann's weights. Their kT is set to two fifths of the phonons' energy, so that a parabolic band's current would be carried at that energy.", "For the coupling and the range of masses, a band is taken as a parabola in each direction, which understates α and the polaron's mass where it flattens further out. Where it doesn't reach the phonons' energy, the parabola is fitted where it comes nearest to that, and is rough. In the coupling, a split-off band counts by its Boltzmann factor at 300 K, or is left out if it's over 0.04 eV away and flat in some direction. A polaron's mass is the conductivity mass times the factor that Feynman's whole solution gives for the ellipsoid that best fits its band."]}, "run_times": {"this_property": ["r²SCAN DFPT Γ-point phonons, permittivity and Born charges with their ground state (12 atoms, 75 k-points, further k-points of its own for the field's response): 24 s on 16 vCPUs (AMD EPYC).", "r²SCAN single point with band energies, 6 runs (12 atoms, 75 k-points): from 6 s (bands at 15 k-points) to 47 s (bands at 169 k-points) on 4 vCPUs, summing to 88 s.", "Together these used 12 vCPU-minutes."]}}